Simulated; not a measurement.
{"material": "amorphous B₀.₉Ba₀.₁O₁.₂₄N₀.₁₄ on Ga₂AsSb", "family": "amorphous insulators on silicon, germanium and other cubic channels", "design": {"channel": "Ga2AsSb", "host": "B", "guest": "Ba", "share": 0.1, "nitrogen": 0.1}, "what": "one periodic stack of amorphous B₀.₉Ba₀.₁O₁.₂₄N₀.₁₄ and Ga₂AsSb(001), with two interfaces", "formula": "Ba8Ga48As20B68N12O104Sb20", "method": "A stack is periodic, with two abrupt interfaces on Ga₂AsSb(001), and has no native oxide, interlayer, hydrogen or fixed charge. Both of the channel's faces end in Ga. The insulator has just enough extra anions to take the electrons of the faces' cut bonds. The channel is an unstrained, ordered cell of eight atoms, and not a random alloy. The insulator was melted and quenched between the faces by the learned potential PET-MAD, with every mass set to 25 u, under restraints that keep the channel whole, its back bonds free of anions, the anions apart and the film unpolarised. Then r²SCAN relaxed it for up to about eight steps at one k-point, with the channel's inner planes held, and lined up the two sides by the potentials at their atoms. The insulator's edges are medians over 6 cells of the glass alone, which PET-MAD quenched and r²SCAN relaxed. They are from PBE0 with 1/ε∞ of exact exchange, in one snapshot of PET-MAD's zero-point and 300 K vibrations. The channel's edges are HSE06's at r²SCAN's lattice, with the valence edge raised as spin–orbit coupling raises r²SCAN's. The code is our DFT code, but for the channel's lattice and spin–orbit shift and the glass's ε∞, which are VASP's.", "check_against_measurements": {"summary": "This method failed its check, against internal photoemission from one group on 12 channels and photoemission from seven groups on silicon. Between channels, a change in the insulator's conduction edge over the channel's valence edge was 0.68 eV off (root mean square), where 0.5 was allowed and predicting no change gives 0.70. A change of insulator was 0.69 eV off for electrons, against 0.64, and 0.87 for holes, against 0.92. Without silica, both were about twice as far off as predicting no change. Against internal photoemission, the conduction edges of insulators other than silica lay 0.5 eV too low on silicon, on average, and 0.5 eV too high on germanium. Barriers for holes were 0.7 eV too high on average, and Al₂O₃'s and HfO₂'s on silicon 0.9 to 2.3 eV too high. Nine of the alloy channels weren't compared, SiGe among them. The channel's gap, which the barrier for electrons subtracts, is unchecked, as are the density, the permittivity and the bonds.", "properties": {}}, "caveats": ["The potential feels no long-range field, and it sets where the ions near the interface end up, and so the interface's dipole. Melting eight pairs again in r²SCAN moved their mean barriers by up to 0.7 eV, and the standard errors leave that out.", "A stack has a gap if r²SCAN gives it over 0.3 eV at its one k-point. The others are averaged in, and the mean is unsound if they are the majority.", "By our own rule, a cell is partly crystallised if its cations' strongest Bragg peak is over half a perfect crystal's. Glassy ones have 0.15 to 0.4 of it, and some lie between.", "The hybrid's gaps of these glasses can miss those of real films by about 2 eV either way. Silica's is 9.9 eV against a measured 8.9 (Afanas'ev and Stesmans, 2000)."], "this_stack": {"electron_barrier_ev": 3.585, "hole_barrier_ev": 4.13, "r2scan_gap_at_one_k_point_ev": 1.383}, "mean_of_all_stacks": {"electron_barrier_ev": 3.363, "hole_barrier_ev": 4.351, "percent_with_a_gap": 100.0}, "partly_crystallised": false, "strongest_bragg_peak_of_the_cations": 0.135, "mean_atom_of_the_channel_faces": {"bonds_to_insulator_anions": 1.938, "bonds_to_insulator_cations": 0.062, "bonds_along_the_face": 0.0, "share_with_under_four_bonds": 0.125}, "largest_force_left_ev_angstrom": 0.676, "quench_ps": 13.8, "structure_from_learned_potential": {"lattice_angstrom": [[11.814, 0.0, 0.0], [0.0, 11.814, 0.0], [0.0, 0.0, 39.03]], "sites_fractional": [["Ga", 0.0081, 0.9716, 0.3661], ["Ga", 0.2095, 0.2718, 0.3847], ["Ga", 0.0104, 0.4984, 0.3751], ["Ga", 0.2162, 0.7164, 0.38], ["Ga", 0.5087, 0.0889, 0.3962], ["Ga", 0.747, 0.2427, 0.3768], ["Ga", 0.5082, 0.4773, 0.3704], ["Ga", 0.7375, 0.7663, 0.3732], ["As", 0.1127, 0.3699, 0.3369], ["Sb", 0.3612, 0.1407, 0.348], ["As", 0.1296, 0.8471, 0.336], ["Sb", 0.3768, 0.625, 0.3417], ["As", 0.633, 0.3648, 0.3355], ["Sb", 0.8728, 0.1176, 0.3379], ["As", 0.61, 0.8944, 0.3439], ["Sb", 0.8731, 0.6296, 0.3408], ["Ga", 0.0035, 0.2446, 0.3009], ["Ga", 0.2459, 0.0007, 0.3052], ["Ga", 0.0034, 0.7416, 0.2996], ["Ga", 0.2395, 0.4981, 0.3031], ["Ga", 0.5009, 0.2433, 0.3031], ["Ga", 0.7327, 0.9953, 0.3026], ["Ga", 0.5139, 0.7559, 0.3042], ["Ga", 0.7411, 0.5027, 0.3016], ["As", 0.125, 0.125, 0.2648], ["Sb", 0.375, 0.375, 0.2648], ["As", 0.125, 0.625, 0.2648], ["Sb", 0.375, 0.875, 0.2648], ["As", 0.625, 0.125, 0.2648], ["Sb", 0.875, 0.375, 0.2648], ["As", 0.625, 0.625, 0.2648], ["Sb", 0.875, 0.875, 0.2648], ["Ga", 0.0087, 0.0, 0.227], ["Ga", 0.2413, 0.25, 0.227], ["Ga", 0.0087, 0.5, 0.227], ["Ga", 0.2413, 0.75, 0.227], ["Ga", 0.5087, 0.0, 0.227], ["Ga", 0.7413, 0.25, 0.227], ["Ga", 0.5087, 0.5, 0.227], ["Ga", 0.7413, 0.75, 0.227], ["As", 0.125, 0.375, 0.1892], ["Sb", 0.375, 0.125, 0.1892], ["As", 0.125, 0.875, 0.1892], ["Sb", 0.375, 0.625, 0.1892], ["As", 0.625, 0.375, 0.1892], ["Sb", 0.875, 0.125, 0.1892], ["As", 0.625, 0.875, 0.1892], ["Sb", 0.875, 0.625, 0.1892], ["Ga", 0.0087, 0.25, 0.1513], ["Ga", 0.2413, 0.0, 0.1513], ["Ga", 0.0087, 0.75, 0.1513], ["Ga", 0.2413, 0.5, 0.1513], ["Ga", 0.5087, 0.25, 0.1513], ["Ga", 0.7413, 0.0, 0.1513], ["Ga", 0.5087, 0.75, 0.1513], ["Ga", 0.7413, 0.5, 0.1513], ["As", 0.125, 0.125, 0.1135], ["Sb", 0.375, 0.375, 0.1135], ["As", 0.125, 0.625, 0.1135], ["Sb", 0.375, 0.875, 0.1135], ["As", 0.625, 0.125, 0.1135], ["Sb", 0.875, 0.375, 0.1135], ["As", 0.625, 0.625, 0.1135], ["Sb", 0.875, 0.875, 0.1135], ["Ga", 0.017, 0.9952, 0.0767], ["Ga", 0.2421, 0.2454, 0.0747], ["Ga", 0.0093, 0.5001, 0.0752], ["Ga", 0.253, 0.7364, 0.077], ["Ga", 0.5102, 0.9988, 0.0738], ["Ga", 0.7472, 0.2411, 0.0768], ["Ga", 0.5161, 0.4946, 0.0749], ["Ga", 0.7394, 0.7467, 0.0739], ["As", 0.1202, 0.3676, 0.0396], ["Sb", 0.3802, 0.1259, 0.0322], ["As", 0.1338, 0.8593, 0.0416], ["Sb", 0.3914, 0.6252, 0.0368], ["As", 0.6331, 0.3606, 0.0385], ["Sb", 0.8873, 0.1219, 0.0407], ["As", 0.6127, 0.8604, 0.0359], ["Sb", 0.8705, 0.6139, 0.0347], ["Ga", 0.9821, 0.2716, 0.9989], ["Ga", 0.2824, 0.9428, 0.007], ["Ga", 0.0057, 0.7507, 0.0025], ["Ga", 0.255, 0.4834, 0.0089], ["Ga", 0.5477, 0.2264, 0.996], ["Ga", 0.749, 0.9849, 0.01], ["Ga", 0.479, 0.7564, 0.9865], ["Ga", 0.7674, 0.4522, 0.9981], ["Ba", 0.9911, 0.0325, 0.5141], ["O", 0.3511, 0.126, 0.4685], ["O", 0.2238, 0.2737, 0.956], ["O", 0.4614, 0.1132, 0.7878], ["O", 0.2572, 0.8843, 0.6677], ["B", 0.5878, 0.5537, 0.9513], ["B", 0.2107, 0.8322, 0.8889], ["N", 0.0608, 0.5262, 0.5994], ["O", 0.7633, 0.4565, 0.6345], ["B", 0.2249, 0.8853, 0.6361], ["O", 0.5858, 0.7124, 0.6598], ["Ba", 0.681, 0.6483, 0.6056], ["O", 0.7769, 0.5375, 0.4337], ["O", 0.9289, 0.4347, 0.4086], ["B", 0.4015, 0.5296, 0.7059], ["B", 0.9805, 0.6034, 0.5952], ["O", 0.6706, 0.49, 0.9637], ["O", 0.2628, 0.3861, 0.8459], ["B", 0.4378, 0.0391, 0.8792], ["O", 0.4391, 0.9249, 0.6427], ["B", 0.142, 0.1968, 0.9465], ["O", 0.3932, 0.537, 0.6738], ["B", 0.2682, 0.6673, 0.575], ["O", 0.4882, 0.1006, 0.5134], ["B", 0.5407, 0.683, 0.5166], ["O", 0.7074, 0.1584, 0.9307], ["O", 0.4319, 0.8136, 0.6927], ["O", 0.5103, 0.4886, 0.4155], ["B", 0.502, 0.4952, 0.8491], ["B", 0.5334, 0.0646, 0.766], ["O", 0.4457, 0.0329, 0.5912], ["O", 0.7718, 0.859, 0.5051], ["Ba", 0.8861, 0.0007, 0.8642], ["B", 0.3789, 0.912, 0.6749], ["O", 0.3502, 0.4056, 0.9799], ["B", 0.7621, 0.6493, 0.4393], ["O", 0.6919, 0.7465, 0.8105], ["B", 0.3034, 0.4802, 0.859], ["O", 0.1563, 0.9346, 0.5444], ["B", 0.4958, 0.4164, 0.4423], ["O", 0.0544, 0.6457, 0.8868], ["B", 0.1843, 0.8652, 0.5695], ["O", 0.2098, 0.7464, 0.5607], ["O", 0.6283, 0.2922, 0.6331], ["B", 0.3923, 0.8057, 0.496], ["B", 0.426, 0.0222, 0.6242], ["B", 0.1808, 0.0355, 0.818], ["N", 0.2416, 0.5858, 0.8632], ["B", 0.5035, 0.9842, 0.5139], ["O", 0.2599, 0.2879, 0.7594], ["B", 0.6133, 0.9343, 0.9025], ["O", 0.2181, 0.7953, 0.4186], ["O", 0.1379, 0.2185, 0.4233], ["O", 0.5706, 0.4782, 0.5854], ["B", 0.0855, 0.1171, 0.4188], ["O", 0.0027, 0.114, 0.5836], ["N", 0.1979, 0.8947, 0.6044], ["O", 0.5154, 0.6805, 0.7882], ["N", 0.3525, 0.8486, 0.9745], ["O", 0.4203, 0.4736, 0.8752], ["B", 0.0597, 0.2743, 0.6819], ["O", 0.8213, 0.1012, 0.6162], ["O", 0.1709, 0.9119, 0.9537], ["B", 0.8187, 0.4383, 0.4195], ["B", 0.7189, 0.9499, 0.5222], ["N", 0.8015, 0.0039, 0.9639], ["O", 0.3248, 0.7766, 0.4696], ["O", 0.9807, 0.9635, 0.9326], ["N", 0.6279, 0.1822, 0.4043], ["O", 0.2862, 0.0453, 0.8117], ["Ba", 0.4764, 0.338, 0.7705], ["O", 0.1973, 0.3592, 0.6026], ["B", 0.3101, 0.3487, 0.9527], ["O", 0.2242, 0.2135, 0.8706], ["B", 0.6443, 0.2844, 0.425], ["O", 0.0782, 0.0243, 0.8238], ["B", 0.7928, 0.7128, 0.8907], ["B", 0.7242, 0.093, 0.9591], ["N", 0.5721, 0.6759, 0.956], ["N", 0.0047, 0.0634, 0.4433], ["O", 0.1444, 0.5737, 0.3939], ["O", 0.8847, 0.723, 0.913], ["O", 0.4425, 0.27, 0.5707], ["O", 0.6009, 0.9416, 0.5273], ["O", 0.6734, 0.9209, 0.7135], ["O", 0.449, 0.0021, 0.4296], ["O", 0.6007, 0.2569, 0.8911], ["B", 0.6252, 0.8873, 0.7436], ["O", 0.5637, 0.324, 0.4478], ["O", 0.5769, 0.6013, 0.5388], ["O", 0.1083, 0.065, 0.3878], ["O", 0.4406, 0.5263, 0.8202], ["O", 0.466, 0.4312, 0.5338], ["O", 0.5119, 0.502, 0.9283], ["B", 0.99, 0.6812, 0.9144], ["B", 0.0446, 0.2971, 0.5255], ["O", 0.2844, 0.8037, 0.9149], ["O", 0.9153, 0.9099, 0.4045], ["O", 0.6887, 0.6949, 0.9041], ["B", 0.7266, 0.7628, 0.4904], ["O", 0.5372, 0.2571, 0.9497], ["O", 0.265, 0.9583, 0.4503], ["B", 0.754, 0.6719, 0.8296], ["O", 0.816, 0.7161, 0.8566], ["O", 0.7568, 0.1845, 0.852], ["O", 0.7934, 0.6959, 0.4706], ["O", 0.9463, 0.3231, 0.5347], ["O", 0.6556, 0.1096, 0.9883], ["O", 0.3307, 0.057, 0.8941], ["B", 0.5088, 0.7604, 0.6759], ["O", 0.5623, 0.953, 0.7656], ["O", 0.3529, 0.3702, 0.9201], ["B", 0.4257, 0.3228, 0.541], ["O", 0.5989, 0.8565, 0.9296], ["B", 0.2899, 0.2704, 0.8477], ["O", 0.2483, 0.5388, 0.4451], ["O", 0.1627, 0.1216, 0.9199], ["O", 0.9284, 0.8666, 0.984], ["B", 0.4068, 0.1105, 0.6784], ["B", 0.1406, 0.4483, 0.6006], ["O", 0.389, 0.1215, 0.6434], ["B", 0.3992, 0.163, 0.498], ["N", 0.3572, 0.2621, 0.5143], ["B", 0.3951, 0.1055, 0.8191], ["B", 0.1579, 0.5934, 0.8911], ["B", 0.612, 0.2242, 0.9263], ["O", 0.6423, 0.7778, 0.7528], ["O", 0.3872, 0.0134, 0.6956], ["B", 0.6809, 0.4772, 0.8209], ["B", 0.8396, 0.0121, 0.6399], ["Ba", 0.248, 0.1269, 0.574], ["O", 0.4579, 0.0517, 0.8455], ["O", 0.4135, 0.5159, 0.7375], ["B", 0.9377, 0.0633, 0.6055], ["N", 0.1397, 0.2846, 0.7048], ["O", 0.9444, 0.9732, 0.629], ["B", 0.905, 0.9453, 0.9597], ["O", 0.9855, 0.2658, 0.6592], ["O", 0.4313, 0.7196, 0.5169], ["O", 0.7631, 0.5612, 0.8213], ["O", 0.3206, 0.5876, 0.588], ["B", 0.6163, 0.7343, 0.7843], ["B", 0.6947, 0.9968, 0.6885], ["O", 0.4108, 0.433, 0.4653], ["O", 0.3697, 0.2275, 0.8274], ["B", 0.091, 0.9314, 0.9282], ["O", 0.7787, 0.0353, 0.5342], ["Ba", 0.6183, 0.1397, 0.5756], ["O", 0.041, 0.6752, 0.9468], ["O", 0.5184, 0.006, 0.9016], ["N", 0.7488, 0.3401, 0.4154], ["O", 0.704, 0.9393, 0.8833], ["O", 0.7766, 0.9678, 0.665], ["B", 0.9531, 0.9823, 0.4264], ["B", 0.5629, 0.1423, 0.7077], ["B", 0.5342, 0.4996, 0.5537], ["O", 0.6108, 0.4829, 0.8525], ["B", 0.2704, 0.8429, 0.4453], ["O", 0.1593, 0.5819, 0.9842], ["B", 0.3582, 0.0267, 0.4497], ["O", 0.2304, 0.4108, 0.4901], ["B", 0.2749, 0.8527, 0.9471], ["B", 0.3006, 0.4615, 0.4668], ["O", 0.1847, 0.554, 0.9233], ["B", 0.2437, 0.1308, 0.8944], ["O", 0.4664, 0.1963, 0.6956], ["B", 0.6798, 0.2177, 0.8706], ["O", 0.117, 0.898, 0.895], ["O", 0.4176, 0.9178, 0.5022], ["B", 0.2005, 0.2862, 0.7333], ["O", 0.6148, 0.7351, 0.495], ["B", 0.4344, 0.6385, 0.8084], ["B", 0.1317, 0.5991, 0.952], ["O", 0.2252, 0.7911, 0.8568], ["Ba", 0.9165, 0.317, 0.6008], ["O", 0.658, 0.4032, 0.7978], ["O", 0.2682, 0.4089, 0.3997], ["B", 0.2719, 0.6912, 0.8461], ["N", 0.1454, 0.2517, 0.5196], ["O", 0.5842, 0.138, 0.7419], ["O", 0.046, 0.1878, 0.9643], ["O", 0.8977, 0.667, 0.5915], ["B", 0.623, 0.7443, 0.93], ["B", 0.6915, 0.3771, 0.635], ["O", 0.8793, 0.3667, 0.9811], ["B", 0.2208, 0.5028, 0.4132], ["Ba", 0.4139, 0.3945, 0.6254], ["B", 0.4341, 0.4456, 0.912], ["B", 0.2436, 0.3081, 0.5064], ["O", 0.6357, 0.0956, 0.6841], ["O", 0.3452, 0.7015, 0.819], ["O", 0.7136, 0.7217, 0.4161]]}, "structure_after_r2scan": {"lattice_angstrom": [[11.814, 0.0, 0.0], [0.0, 11.814, 0.0], [0.0, 0.0, 39.03]], "sites_fractional": [["Ga", 0.013, 0.9919, 0.369], ["Ga", 0.2297, 0.2767, 0.3782], ["Ga", 0.0191, 0.4977, 0.3751], ["Ga", 0.2224, 0.7223, 0.3773], ["Ga", 0.4943, 0.1199, 0.4035], ["Ga", 0.7363, 0.2544, 0.3777], ["Ga", 0.4677, 0.4696, 0.3761], ["Ga", 0.7316, 0.7591, 0.3703], ["As", 0.1161, 0.3726, 0.3351], ["Sb", 0.3719, 0.1352, 0.3475], ["As", 0.1239, 0.8569, 0.3378], ["Sb", 0.3808, 0.6318, 0.34], ["As", 0.616, 0.3726, 0.3388], ["Sb", 0.865, 0.1234, 0.3403], ["As", 0.6085, 0.8911, 0.3422], ["Sb", 0.8785, 0.6277, 0.341], ["Ga", 0.0009, 0.2422, 0.3015], ["Ga", 0.2446, 0.9994, 0.3052], ["Ga", 0.0048, 0.7451, 0.2999], ["Ga", 0.2427, 0.5027, 0.3025], ["Ga", 0.5043, 0.2444, 0.3029], ["Ga", 0.7346, 0.9956, 0.3027], ["Ga", 0.5179, 0.7564, 0.3024], ["Ga", 0.7368, 0.5, 0.3032], ["As", 0.125, 0.125, 0.2648], ["Sb", 0.375, 0.375, 0.2648], ["As", 0.125, 0.625, 0.2648], ["Sb", 0.375, 0.875, 0.2648], ["As", 0.625, 0.125, 0.2648], ["Sb", 0.875, 0.375, 0.2648], ["As", 0.625, 0.625, 0.2648], ["Sb", 0.875, 0.875, 0.2648], ["Ga", 0.0087, 0.0, 0.227], ["Ga", 0.2413, 0.25, 0.227], ["Ga", 0.0087, 0.5, 0.227], ["Ga", 0.2413, 0.75, 0.227], ["Ga", 0.5087, 0.0, 0.227], ["Ga", 0.7413, 0.25, 0.227], ["Ga", 0.5087, 0.5, 0.227], ["Ga", 0.7413, 0.75, 0.227], ["As", 0.125, 0.375, 0.1892], ["Sb", 0.375, 0.125, 0.1892], ["As", 0.125, 0.875, 0.1892], ["Sb", 0.375, 0.625, 0.1892], ["As", 0.625, 0.375, 0.1892], ["Sb", 0.875, 0.125, 0.1892], ["As", 0.625, 0.875, 0.1892], ["Sb", 0.875, 0.625, 0.1892], ["Ga", 0.0087, 0.25, 0.1513], ["Ga", 0.2413, 0.0, 0.1513], ["Ga", 0.0087, 0.75, 0.1513], ["Ga", 0.2413, 0.5, 0.1513], ["Ga", 0.5087, 0.25, 0.1513], ["Ga", 0.7413, 0.0, 0.1513], ["Ga", 0.5087, 0.75, 0.1513], ["Ga", 0.7413, 0.5, 0.1513], ["As", 0.125, 0.125, 0.1135], ["Sb", 0.375, 0.375, 0.1135], ["As", 0.125, 0.625, 0.1135], ["Sb", 0.375, 0.875, 0.1135], ["As", 0.625, 0.125, 0.1135], ["Sb", 0.875, 0.375, 0.1135], ["As", 0.625, 0.625, 0.1135], ["Sb", 0.875, 0.875, 0.1135], ["Ga", 0.0134, 0.9997, 0.0771], ["Ga", 0.2402, 0.2482, 0.0752], ["Ga", 0.0064, 0.5047, 0.0757], ["Ga", 0.2492, 0.7405, 0.0773], ["Ga", 0.5075, 0.0032, 0.0742], ["Ga", 0.7444, 0.2445, 0.0772], ["Ga", 0.513, 0.4987, 0.0755], ["Ga", 0.737, 0.7497, 0.0743], ["As", 0.1188, 0.3734, 0.0402], ["Sb", 0.3771, 0.1318, 0.0328], ["As", 0.1298, 0.8652, 0.0419], ["Sb", 0.3908, 0.6329, 0.0376], ["As", 0.631, 0.3679, 0.0396], ["Sb", 0.8859, 0.1282, 0.0405], ["As", 0.6129, 0.8682, 0.036], ["Sb", 0.8691, 0.6219, 0.0352], ["Ga", 0.9787, 0.2832, 0.0001], ["Ga", 0.28, 0.9505, 0.0089], ["Ga", 0.9966, 0.7663, 0.0034], ["Ga", 0.2475, 0.4981, 0.0102], ["Ga", 0.5425, 0.2363, 0.9984], ["Ga", 0.7482, 0.9935, 0.0094], ["Ga", 0.4837, 0.7685, 0.9901], ["Ga", 0.7648, 0.4619, 0.9998], ["Ba", 0.0016, 0.0536, 0.5158], ["O", 0.3151, 0.1174, 0.4815], ["O", 0.2095, 0.3203, 0.9528], ["O", 0.4472, 0.1421, 0.7886], ["O", 0.2831, 0.8642, 0.6674], ["B", 0.5915, 0.5719, 0.9524], ["B", 0.2114, 0.8582, 0.8918], ["N", 0.0582, 0.5347, 0.5901], ["O", 0.768, 0.4478, 0.6195], ["B", 0.2431, 0.8753, 0.6368], ["O", 0.6155, 0.6932, 0.6654], ["Ba", 0.6885, 0.6539, 0.6041], ["O", 0.7989, 0.5429, 0.4347], ["O", 0.9421, 0.4315, 0.4089], ["B", 0.3954, 0.5512, 0.7078], ["B", 0.9789, 0.6112, 0.5861], ["O", 0.6692, 0.504, 0.9654], ["O", 0.2605, 0.4151, 0.8502], ["B", 0.4535, 0.0703, 0.8806], ["O", 0.4616, 0.912, 0.6412], ["B", 0.1442, 0.2259, 0.9478], ["O", 0.392, 0.5469, 0.6756], ["B", 0.2368, 0.6636, 0.5725], ["O", 0.4812, 0.1053, 0.5169], ["B", 0.5476, 0.6818, 0.52], ["O", 0.7057, 0.1888, 0.9335], ["O", 0.4603, 0.8071, 0.6933], ["O", 0.5169, 0.4921, 0.4191], ["B", 0.5018, 0.5301, 0.8481], ["B", 0.5212, 0.094, 0.7674], ["O", 0.4629, 0.0215, 0.5892], ["O", 0.7776, 0.8664, 0.5035], ["Ba", 0.8931, 0.0527, 0.8759], ["B", 0.4033, 0.8985, 0.6738], ["O", 0.3459, 0.4374, 0.9784], ["B", 0.7648, 0.651, 0.437], ["O", 0.6644, 0.7455, 0.8214], ["B", 0.2978, 0.5107, 0.8633], ["O", 0.1714, 0.9522, 0.5468], ["B", 0.5053, 0.4239, 0.4468], ["O", 0.0509, 0.6819, 0.8906], ["B", 0.1949, 0.8795, 0.5708], ["O", 0.2142, 0.7575, 0.5594], ["O", 0.6223, 0.2974, 0.6311], ["B", 0.4052, 0.8069, 0.4944], ["B", 0.441, 0.0068, 0.6217], ["B", 0.1755, 0.072, 0.8248], ["N", 0.2333, 0.6138, 0.8674], ["B", 0.5049, 0.9906, 0.5142], ["O", 0.2653, 0.2992, 0.7555], ["B", 0.625, 0.9485, 0.9027], ["O", 0.2285, 0.7937, 0.4174], ["O", 0.1726, 0.2441, 0.4211], ["O", 0.5279, 0.5063, 0.5957], ["B", 0.1059, 0.1499, 0.4185], ["O", 0.0097, 0.1129, 0.5864], ["N", 0.2094, 0.897, 0.6062], ["O", 0.4937, 0.7401, 0.7895], ["N", 0.3573, 0.8588, 0.977], ["O", 0.4196, 0.5121, 0.8745], ["B", 0.0937, 0.2421, 0.6788], ["O", 0.8286, 0.1078, 0.6198], ["O", 0.1791, 0.9294, 0.9578], ["B", 0.8328, 0.4414, 0.4204], ["B", 0.7269, 0.9547, 0.5217], ["N", 0.7997, 0.0255, 0.9628], ["O", 0.3472, 0.7771, 0.466], ["O", 0.9897, 0.9864, 0.9387], ["N", 0.6216, 0.2014, 0.409], ["O", 0.2804, 0.0747, 0.8173], ["Ba", 0.468, 0.3678, 0.7728], ["O", 0.1957, 0.3835, 0.6028], ["B", 0.3044, 0.3851, 0.9509], ["O", 0.2337, 0.2398, 0.8759], ["B", 0.6536, 0.2998, 0.4296], ["O", 0.0735, 0.0668, 0.8322], ["B", 0.7902, 0.7379, 0.8928], ["B", 0.7215, 0.115, 0.9604], ["N", 0.5746, 0.6933, 0.9577], ["N", 0.0321, 0.1026, 0.4456], ["O", 0.161, 0.5698, 0.3909], ["O", 0.8805, 0.7597, 0.9156], ["O", 0.4486, 0.275, 0.575], ["O", 0.6079, 0.9521, 0.5243], ["O", 0.6895, 0.9477, 0.7218], ["O", 0.4381, 0.0409, 0.4388], ["O", 0.5994, 0.2959, 0.8955], ["B", 0.6325, 0.9186, 0.751], ["O", 0.584, 0.3431, 0.4552], ["O", 0.5701, 0.6035, 0.5451], ["O", 0.1122, 0.0982, 0.3862], ["O", 0.451, 0.5671, 0.8184], ["O", 0.446, 0.4447, 0.5413], ["O", 0.5205, 0.5243, 0.9269], ["B", 0.9843, 0.7151, 0.9179], ["B", 0.0359, 0.303, 0.5282], ["O", 0.2871, 0.8248, 0.9166], ["O", 0.9428, 0.9372, 0.4115], ["O", 0.6871, 0.7128, 0.9058], ["B", 0.734, 0.7674, 0.49], ["O", 0.5281, 0.2747, 0.9525], ["O", 0.2613, 0.9538, 0.4515], ["B", 0.7484, 0.6772, 0.834], ["O", 0.8174, 0.7165, 0.8596], ["O", 0.7591, 0.2257, 0.8575], ["O", 0.7945, 0.7117, 0.4662], ["O", 0.933, 0.3091, 0.5359], ["O", 0.652, 0.1229, 0.9894], ["O", 0.3537, 0.0914, 0.8992], ["B", 0.5376, 0.7468, 0.6791], ["O", 0.5567, 0.9845, 0.7688], ["O", 0.3529, 0.4043, 0.9186], ["B", 0.4197, 0.331, 0.5466], ["O", 0.5925, 0.8741, 0.929], ["B", 0.291, 0.3004, 0.8519], ["O", 0.2518, 0.5196, 0.4423], ["O", 0.1822, 0.1426, 0.9251], ["O", 0.9144, 0.8846, 0.9871], ["B", 0.4121, 0.0993, 0.6752], ["B", 0.1678, 0.4874, 0.5934], ["O", 0.3908, 0.1031, 0.6406], ["B", 0.3841, 0.1644, 0.5054], ["N", 0.3522, 0.2697, 0.5205], ["B", 0.3901, 0.1366, 0.8216], ["B", 0.1497, 0.6217, 0.8949], ["B", 0.6083, 0.2528, 0.9299], ["O", 0.6582, 0.8161, 0.7647], ["O", 0.4067, 0.0028, 0.6936], ["B", 0.6799, 0.4899, 0.8211], ["B", 0.85, 0.0256, 0.6453], ["Ba", 0.2521, 0.1383, 0.5793], ["O", 0.4607, 0.0853, 0.8465], ["O", 0.4046, 0.548, 0.7398], ["B", 0.9429, 0.0675, 0.609], ["N", 0.1902, 0.2593, 0.695], ["O", 0.951, 0.9799, 0.6336], ["B", 0.9029, 0.9656, 0.9625], ["O", 0.007, 0.2278, 0.6611], ["O", 0.4403, 0.7212, 0.516], ["O", 0.7642, 0.5716, 0.8209], ["O", 0.2634, 0.5679, 0.5855], ["B", 0.6059, 0.7653, 0.792], ["B", 0.7065, 0.0184, 0.695], ["O", 0.414, 0.4296, 0.4686], ["O", 0.3655, 0.2593, 0.8293], ["B", 0.0989, 0.9547, 0.9333], ["O", 0.7878, 0.0346, 0.5365], ["Ba", 0.6293, 0.1462, 0.5735], ["O", 0.033, 0.7016, 0.9507], ["O", 0.5433, 0.0349, 0.899], ["N", 0.7585, 0.3463, 0.4172], ["O", 0.7209, 0.9409, 0.8855], ["O", 0.793, 0.9911, 0.6732], ["B", 0.9817, 0.0162, 0.4306], ["B", 0.5557, 0.1559, 0.7077], ["B", 0.5101, 0.5142, 0.5621], ["O", 0.6078, 0.5015, 0.8521], ["B", 0.2804, 0.8416, 0.444], ["O", 0.145, 0.5969, 0.9876], ["B", 0.341, 0.0354, 0.4573], ["O", 0.2317, 0.4187, 0.4929], ["B", 0.2821, 0.8679, 0.9497], ["B", 0.3032, 0.456, 0.4676], ["O", 0.1712, 0.5748, 0.9265], ["B", 0.2608, 0.1578, 0.8994], ["O", 0.4587, 0.1946, 0.6913], ["B", 0.6805, 0.2605, 0.8753], ["O", 0.1223, 0.9283, 0.8994], ["O", 0.4233, 0.9189, 0.5024], ["B", 0.2263, 0.2787, 0.7267], ["O", 0.633, 0.7244, 0.501], ["B", 0.4218, 0.677, 0.8083], ["B", 0.12, 0.6191, 0.9555], ["O", 0.2199, 0.8188, 0.8593], ["Ba", 0.9591, 0.3293, 0.6042], ["O", 0.6561, 0.413, 0.7988], ["O", 0.3077, 0.4213, 0.3911], ["B", 0.2585, 0.7164, 0.8481], ["N", 0.1424, 0.2681, 0.5258], ["O", 0.5654, 0.1673, 0.7422], ["O", 0.048, 0.2081, 0.9646], ["O", 0.8951, 0.6759, 0.5833], ["B", 0.6201, 0.7623, 0.9311], ["B", 0.6906, 0.3763, 0.6256], ["O", 0.8732, 0.3737, 0.9818], ["B", 0.2419, 0.5019, 0.4085], ["Ba", 0.4013, 0.3746, 0.6341], ["B", 0.4378, 0.476, 0.9111], ["B", 0.2406, 0.3203, 0.5115], ["O", 0.6394, 0.1099, 0.6879], ["O", 0.3217, 0.7205, 0.8187], ["O", 0.7048, 0.7087, 0.4125]]}, "definitions": "The barrier for holes is the channel's valence edge less the insulator's, and that for electrons is the insulator's conduction edge less the channel's. By our own rule, the glass's valence edge passes over one filled level for every 20 anions, which in oxides usually puts it 0.2 to 0.7 eV under the highest, and with nitrogen can put it further. Its conduction edge passes over up to as many empty levels that are spread over fewer than ten atoms.", "run_times": ["r²SCAN and HSE06 on the channel's crystal in our DFT code (8 atoms): 91 s on 16 vCPUs (AMD EPYC).", "melt, quench and vibrations of the glass with PET-MAD, 6 runs (129 atoms): 4,871 to 5,123 s each on 4 vCPUs (AMD EPYC).", "r²SCAN relaxation of the glass in our DFT code, 6 runs (129 atoms): 512 to 1,041 s each on 16 vCPUs (AMD EPYC, Intel Xeon).", "levels of the glass in our DFT code, once with HSE06 and twice with dielectric-dependent PBE0, 6 runs (129 atoms): 366 to 731 s each on 16 vCPUs (AMD EPYC, Intel Xeon).", "melt and quench of the insulator on the channel with PET-MAD, 10 runs (280 atoms): 645 to 3,245 s each on 16 vCPUs (AMD EPYC, Intel Xeon).", "r²SCAN relaxation of the stack in our DFT code, 10 runs (280 atoms): 314 to 651 s each on 16 vCPUs (AMD EPYC, Intel Xeon)."]}